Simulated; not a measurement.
{"formula": "NbCo", "space_group": "Pnma", "property": "plasma frequency and Fermi velocity", "method": {"name": "r²SCAN", "program": "The DFT code and BoltzTraP2 26.3.1", "known_error": "In our tests on 28 metals, its plasma frequencies missed the measured ones by 13% in the median and were mostly too high, most of all in the magnets Fe and FeSn, at 1.7 and 2.6 times the measured."}, "notes": ["BoltzTraP2 interpolated the bands from 5447 irreducible k-points. The sums over the Fermi surface are at 300 K, without spin–orbit coupling. The plasma frequency is Drude's, unscreened. All electrons are taken to have one mean free path λ, which isn't calculated. Correlations that make electrons heavier are left out.", "These are the figures of the magnetic order that is given, and can change much with that order.", "The remaining notes are on the crystal's structure and ground state.", "r²SCAN puts the magnetic metals Cr, Fe and Co too low in energy beside many of their compounds, so one that has been made can seem unstable, most of all where that element is among its competing phases.", "r²SCAN can give a metal moments that are too large, or that the real one lacks, and can choose the wrong order."], "structure": {"cell": {"a": 5.354, "b": 4.16, "c": 5.15}, "sites": [["Nb", "4c", 0.1613, 0.25, 0.1274], ["Co", "4c", 0.0637, 0.25, 0.643]], "relaxed_in": "r²SCAN", "starting_structure": "a calculated one from the Alexandria database"}, "values": {"plasma_frequency_eV": 2.04, "rms_fermi_velocity_1e5_m_per_s": 2.3, "resistivity_times_mean_free_path_1e-16_ohm_m2": 30.0, "lowest_plasma_frequency_eV": 1.71, "highest_plasma_frequency_eV": 2.38, "resistivity_times_mean_free_path_along_best_axis_1e-16_ohm_m2": 25.5, "resistivity_times_mean_free_path_along_worst_axis_1e-16_ohm_m2": 34.7}, "ground_state": {"method": "r²SCAN", "program": "dft", "energy_above_hull_meV_per_atom": 70, "magnetic_order": "antiferromagnetic"}, "notes_on_the_results": {"notes": ["The plasma frequency is 2.38 eV along a, 1.98 along c and 1.71 along b, with a root mean square of 2.04. On their own k-mesh, these sums have 0.43 states per eV and atom at the Fermi level.", "The resistivity times λ is 25.5 × 10⁻¹⁶ Ω m² along a, 31.2 along c and 34.7 along b, with a harmonic mean of 30.0.", "The remaining notes are on the crystal's structure and ground state.", "The crystal lies 70 meV per atom above another structure of this formula, one built by analogy with a form of NbRh, in space group Pm-3m."]}, "run_times": {"this_property": ["r²SCAN single point with band energies, 20 runs (8 atoms, 756 k-points, spin-polarised): from 25 s (bands at 120 k-points) to 93 s (bands at 657 k-points) on 16 vCPUs, summing to 17 min.", "BoltzTraP2, band interpolation and Boltzmann transport, 4 runs (8 atoms, 14 bands): from 5 s (120 irreducible k-points) to 30 s (1,971 irreducible k-points) on 4 vCPUs (Intel Xeon), summing to 50 s.", "BoltzTraP2, band interpolation and Boltzmann transport (8 atoms, 14 bands, 5,447 irreducible k-points): 99 s on 32 vCPUs (Intel Xeon).", "Together these used 5.6 vCPU-hours."]}}